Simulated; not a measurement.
{"formula": "Na2Ti3O7", "space_group": "P2_1/m", "property": "relaxed structure and ground state", "method": {"name": "rVV10", "program": "VASP 6.6.1", "in_general": "The crystal is relaxed with density functional theory in VASP, a plane-wave PAW code, using rVV10, a nonlocal van der Waals functional, with spin. DFT starts from a learned potential's guess (PET-MAD or PET-OMat) where that lies near the starting structure, and from the starting structure too where the guess goes far. A few collinear magnetic orders are tried wherever a moment survives, and the relaxation keeps the starting symmetry unless such an order lowers it. All this is at 0 K, for perfectly ordered crystals, without zero-point energy, spin–orbit coupling or a Hubbard U. VASP gives the energies, forces and stresses, and our own optimiser moves the atoms and the cell, with the stress corrected for the finite cutoff."}, "structure": {"cell": {"a": 8.619, "b": 3.816, "c": 9.241, "beta": 101.8}, "sites": [["Na", "2e", -0.0019, 0.25, 0.157], ["Na", "2e", 0.1821, 0.25, 0.5891], ["Ti", "2e", 0.5316, 0.25, 0.2802], ["Ti", "2e", 0.6488, 0.25, 0.9856], ["Ti", "2e", 0.7509, 0.25, 0.6757], ["O", "2e", 0.303, 0.25, 0.3173], ["O", "2e", 0.4143, 0.25, 0.0435], ["O", "2e", 0.5146, 0.25, 0.7531], ["O", "2e", 0.6511, 0.25, 0.4626], ["O", "2e", 0.7207, 0.25, 0.1882], ["O", "2e", 0.8275, 0.25, 0.9094], ["O", "2e", 0.9469, 0.25, 0.6543]], "relaxed_in": "rVV10", "starting_structure": "a measured one from the Crystallography Open Database", "before_relaxation": {"space_group": "P2_1/m", "cell": {"a": 8.571, "b": 3.804, "c": 9.135, "beta": 101.57}, "sites": [["Na", "2e", 0.008, 0.25, 0.154], ["Na", "2e", 0.182, 0.25, 0.595], ["Ti", "2e", 0.5278, 0.25, 0.2806], ["Ti", "2e", 0.642, 0.25, 0.9811], ["Ti", "2e", 0.7467, 0.25, 0.673], ["O", "2e", 0.291, 0.25, 0.313], ["O", "2e", 0.405, 0.25, 0.031], ["O", "2e", 0.497, 0.25, 0.745], ["O", "2e", 0.64, 0.25, 0.473], ["O", "2e", 0.721, 0.25, 0.195], ["O", "2e", 0.814, 0.25, 0.885], ["O", "2e", 0.938, 0.25, 0.645]]}}, "values": {"volume_Å3_per_atom": 12.4, "density_g_per_cm3": 3.37, "formation_energy_eV_per_atom": -2.952, "band_gap_eV": 3.02, "least_direct_gap_eV": 3.04, "magnetic_order": "none"}, "measured": ["Measured at an unlisted temperature: a = 8.571 Å, b = 3.804 Å, c = 9.135 Å and β = 101.57° (Andersson and Wadsley, Acta Crystallographica 14, 1245, 1961; COD 2310331). The relaxed volume is 2.0% larger. In the measured cell, the relaxed fractional coordinates put every atom within 0.23 Å of its measured place."], "notes_on_the_results": {"notes": ["Relaxed Na₂Ti₃O₇: space group P2_1/m, 24 atoms in the primitive cell, 12.40 Å³ per atom, 3.37 g/cm³", "Neighbours: Na1 has 7 O at 2.45 to 2.74 Å. Na2 has 9 O (3 at 2.23 to 2.49 and 6 at 2.81 to 2.99 Å). Ti1 and Ti2 have 6 O at 1.79 to 2.22 Å [TiO₆ octahedron, uneven bonds, angles 78 to 105°]. Ti3 has 6 O (1 at 1.74 and 5 at 1.97 to 2.29 Å) [TiO₆ octahedron, uneven bonds, angles 76 to 104°]. O1 has 3 Ti (2 at 1.97 and 1 at 2.07 Å) and 2 Na at 2.74 and 2.91 Å. O2 has 4 Ti (2 at 1.99, 1 at 2.19 and 1 at 2.21 Å). O3 has 4 Ti (2 at 1.96, 1 at 2.22 and 1 at 2.29 Å, the nearest two 153° apart). O4 has 2 Ti at 1.79 and 1.98 Å (171° apart) and 2 Na at 2.49 Å. O5 has 2 Ti at 1.85 and 1.99 Å (107° apart) and 3 Na (1 at 2.47 and 2 at 2.81 Å). O6 has 2 Ti at 1.82 and 2.13 Å (106° apart) and 3 Na (1 at 2.45 and 2 at 2.58 Å). O7 has 1 Ti at 1.74 Å and 5 Na (1 at 2.23, 2 at 2.56 and 2 at 2.99 Å). The shortest Na–Ti distance is 3.06 Å, Ti–Ti 3.09 Å and Na–Na 3.48 Å.", "DFT ends in this structure both from the starting structure and from a learned potential's guess.", "Formation energy: −2.952 eV per atom, from bcc Na (space group Im-3m), hcp Ti (space group P6_3/mmc) and O₂ molecules.", "Magnetism: no moments survive from a start with parallel spins.", "Band gap (rVV10): 3.02 eV, indirect, from Γ to the zone-boundary point k = (0, 0, 0.5). The least direct gap is 3.04 eV, at Γ. Here k is in the reciprocal axes of the conventional cell."]}, "run_times": {"this_calculation": ["The learned potential PET-MAD, first guess at the structure, which DFT may not use (24 atoms): 17 s on 4 vCPUs (Intel Xeon).", "VASP, rVV10 single point, 3 runs (24 atoms): from 89 s (16 k-points, spin-polarised, light settings) to 3.1 min (72 k-points) on 32 vCPUs (AMD EPYC), summing to 6.3 min.", "The learned potential PET-OMat, finite-difference Hessian to precondition DFT's relaxation, 2 runs (24 atoms): 9 to 14 s each on 4 vCPUs (AMD EPYC).", "VASP, rVV10 relaxation, 2 runs (24 atoms): 4.0 min (16 k-points, 4 steps) and 16 min (12 k-points, 10 steps) on 32 vCPUs (AMD EPYC).", "VASP, rVV10 single point with band energies (24 atoms, 36 k-points, bands at 130 k-points): 6.4 min on 32 vCPUs (AMD EPYC).", "Together these used 18 vCPU-hours."]}}